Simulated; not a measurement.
{"property": "adsorption energy", "adsorbate": "SiH3Cl", "adsorbate_name": "chlorosilane", "adsorbate_formula": "H3ClSi", "surface": "bare anatase TiO₂(101)", "series": ["Adsorption of the chlorosilanes on bare anatase TiO₂(101), changing the number of Cl", "Adsorption of SiH3Cl on bare oxides, changing the oxide"], "definition": "The energy of the slab with one adsorbate, less those of the relaxed clean slab and the free adsorbate, so that a negative one means binding. It has no zero-point, thermal or spin–orbit term.", "method": "Plane-wave PAW DFT, with a dipole correction and Gaussian smearing of 0.01 eV, extrapolated to none. r²SCAN+rVV10 relaxed the slabs at a cutoff of 570 eV with the Γ point. rev-vdW-DF2, RPBE-D3, HSE06-D3 and ωB97M-V are self-consistent single points on those structures, at 510 eV (570 for ωB97M-V). D3 is the dftd3 library's, with zero damping for RPBE and Becke–Johnson damping for HSE06. The free adsorbate is in a box, at Γ. The DFT code's cutoffs are the middle of a smooth edge, and its single points have its search for lower electronic states. The slab's runs have no spin, and that with the adsorbate was tested for a magnetic state.", "slab": "The slab was cut from the bulk crystal, with 4 corrugated layers, of which the lowest is held. Its back is bare and relaxed. Its cell has 96 O and 48 Ti, and one adsorbate on one side, which is 0.86 per nm².", "search": "The learned potential PET-MAD with D3 proposed poses from 80 starts and 48 further moves, and a second search proposed other sites for a product. DFT took a few steps in 13 trials, and went on to relax 6. The search was for the whole molecule, and didn't look for its reactions, whose products may lie much lower. Starts were put in contact, so a barrier may lie between the gas and a structure here.", "known_errors": "Against 25 measured energies of small molecules on bare MgO, TiO₂ and ZnO, r²SCAN+rVV10 passed our check. It missed them by 0.12 eV on average (20% of their mean), always binding too strongly, and changes between like cases by 0.08 eV (23%). The other methods' errors in the energies were 9% in rev-vdW-DF2, 17% in RPBE-D3, 24% in HSE06-D3 and 19% in ωB97M-V. None of those adsorbates had Cl or Si, so this case counts as unchecked. In 76 adsorptions of molecules on silicon and, less often, its oxide and nitride, mostly weak ones, the mean differences from our values corrected to CCSD(T) were 8% (0.05 eV) for r²SCAN+rVV10, 10% for rev-vdW-DF2, 12% for ωB97M-V, 15% for RPBE-D3 and 17% for HSE06-D3. In 70 random cases, two searches that were at least as thorough as this one differed by over 0.05 eV in five (by up to 1.2 eV, or about 50%), and in a sixth only one of them found a minimum with the molecule whole. So a lower structure is missed in a few per cent or more. In 25 cases, 1.3 to 2 times the area moved the energy by 0.02 eV on average (1%), and 0.19 at most. In 27 cases on nine crystalline faces, a slab half as thick again moved it by 0.01 eV on average (1%) and 0.08 at most, but on rutile TiO₂(110) the thickness moved it by up to 0.3 eV (12%).", "adsorption_energy_eV": {"r²SCAN+rVV10": -0.57, "rev-vdW-DF2": -0.46, "RPBE-D3": -0.48, "HSE06-D3": -0.65, "ωB97M-V": -0.6}, "agreement": "The 5 functionals agree on the sign. They span 0.19 eV, or 33% of r²SCAN+rVV10's value.", "lower_product_from_another_start": {"about": "So in r²SCAN+rVV10 the whole adsorbate is at best metastable. The barrier to this wasn't calculated and may be high, and other products may lie lower.", "binding": "It is split into SiH3 (bonded to the surface's O) and Cl (bonded to the surface's Ti). Within the adsorbate 1 Si–Cl bond opened.", "energy_from_the_same_zero_eV": {"r²SCAN+rVV10": -1.23, "rev-vdW-DF2": -1.01, "RPBE-D3": -0.92, "HSE06-D3": -1.33, "ωB97M-V": -1.22}}, "log10_of_the_desorption_rate_per_s": {"about": "Only an estimate, which takes the binding energy for the barrier. Its prefactor of 1e15 per second is assumed, and could be off by two or three powers of ten. Each 0.1 eV of error in the energy is about another, and r²SCAN+rVV10 mostly binds too strongly, so the true rate is probably higher, and may lie outside the range. A reaction may come first.", "150 °C": {"r²SCAN+rVV10": 8, "range_over_the_functionals": [7, 10]}, "300 °C": {"r²SCAN+rVV10": 10, "range_over_the_functionals": [9, 11]}}, "in_r²SCAN+rVV10": {"geometry": {"about": "A bond here is a distance within 0.4 Å of the sum of two covalent radii, or 0.3 Å with H.", "binding": "Its Cl is bonded to 1 Ti of the surface.", "bonds_to_the_surface": {"adsorbate Cl (which had bonds to 1 Si) to surface Ti (which had bonds to 5 O)": {"ang": [2.85], "bond_index_ICOBI": [0.16]}}, "height_of_its_lowest_Cl_over_the_outermost_O_ang": 1.81, "its_most_changed_bonds_free_and_adsorbed_ang": {"Si–Cl": [[2.053, 2.081]], "Si–H": [[1.477, 1.472], [1.477, 1.482], [1.477, 1.476]]}, "largest_move_in_the_slab_but_for_H_ang": {"Ti": 0.07}, "shortest_distance_to_its_periodic_images_ang": 8.14}, "parts_of_the_energy_eV": {"straining_the_slab": 0.04, "straining_the_adsorbate": 0.01, "joining_the_two_in_those_shapes": -0.62}, "rVV10's_term_within_the_whole_eV": -0.25, "bader_charges_e": {"net_on_the_adsorbate's_atoms": 0.04, "at_its_closest_bonds_before_and_after": {"adsorbate Cl (which had bonds to 1 Si)": [-0.79, -0.77], "surface Ti (which had bonds to 5 O)": [2.29, 2.3]}}, "dipole_of_the_free_adsorbate_debye": 1.23, "shift_of_the_vacuum_level_on_adsorption_eV": -0.43, "vibrations": {"about": "Harmonic and unscaled. The slab is fixed but for atoms bonded to the adsorbate (unless 6.5 or more times as heavy as their partner), so some modes are partly the slab's. The zero-point change is with all of it fixed. The adsorbed list has only modes with over 12% of their kinetic energy on the adsorbate. Modes against the surface are rough, and those under 100 cm⁻¹ aren't listed.", "free_per_cm": [2257, 2256, 2244, 952, 952, 946, 660, 660, 545], "adsorbed_per_cm": [2293, 2260, 2220, 963, 935, 915, 655, 645, 514, 206, 128], "change_of_zero_point_energy_on_adsorption_eV": 0.03}, "other_relaxed_structures": [{"binding": "Its Cl is bonded to 1 Ti of the surface.", "closest_bonds": ["adsorbate Cl (which had bonds to 1 Si) to surface Ti (which had bonds to 5 O), 2.81 Å"], "energy_from_the_same_zero_eV": -0.54}, {"binding": "Its Cl is bonded to 1 Ti of the surface; its Si is bonded to 1 O of the surface; 1 of its H is bonded to 1 Ti of the surface.", "closest_bonds": ["adsorbate Cl (which had bonds to 1 Si) to surface Ti (which had bonds to 5 O), 2.47 Å", "adsorbate Si (which had bonds to 1 Cl and 3 H) to surface O (which had bonds to 3 Ti), 1.73 Å"], "energy_from_the_same_zero_eV": -0.48}], "structure": {"about": "In Å, from the slab's nearest atom, with z along the outward normal.", "cell_ang": [[11.325, 0.0, 0.0], [0.0, 10.247, 0.0], [0.0, 0.0, 30.0]], "adsorbate": ["Si 0.00 0.12 3.15", "H 0.04 -0.15 4.61", "H 1.09 -0.63 2.47", "H 0.05 1.55 2.85", "Cl -1.83 -0.62 2.50"], "nearest_atoms_of_the_slab": ["O 0.00 0.00 0.00", "Ti -1.91 0.48 -0.12", "O 1.87 2.08 0.69", "O -1.89 2.11 0.71", "Ti 1.89 0.48 -0.19", "O -0.01 -3.02 0.68", "O -3.80 -0.02 0.03", "O -1.90 -1.46 -0.74", "O 1.88 -1.47 -0.73", "O -3.78 -3.03 0.68", "Ti -0.01 -1.85 -0.74", "O 3.77 -0.03 0.05"]}}, "orbital_levels_from_the_vacuum_eV": {"about": "A thin slab's edges differ from a thick crystal's, and may be those of either face. An empty level within 1.2 eV of the vacuum is left out.", "r²SCAN+rVV10": {"clean_slab_over_the_whole_zone": {"highest_filled": -7.73, "lowest_empty": -4.96}, "free_adsorbate": {"highest_filled": -8.0}, "clean_slab_on_the_mesh": {"highest_filled": -7.85, "lowest_empty": -4.96}, "with_the_adsorbate_on_the_mesh": {"highest_filled": -7.42, "lowest_empty": -4.54, "shares_of_those_on_the_adsorbate": [0.0, 0.0]}}, "HSE06": {"clean_slab_over_the_whole_zone": {"highest_filled": -8.46, "lowest_empty": -4.55}, "free_adsorbate": {"highest_filled": -8.64}, "clean_slab_on_the_mesh": {"highest_filled": -8.58, "lowest_empty": -4.55}, "with_the_adsorbate_on_the_mesh": {"highest_filled": -8.15, "lowest_empty": -4.12, "shares_of_those_on_the_adsorbate": [0.0, 0.0]}}}, "runs_below": "They are those on the slab with its adsorbate, and any that ran out of memory. The references' had like inputs, and are left out with their warnings. The first steps were stopped after six on purpose, which the DFT code can call a failure.", "run_times": ["search for poses with the learned potential PET-MAD-S 1.6.0 and D3 (149 atoms): 1,315 s on 16 vCPUs (AMD EPYC).", "r²SCAN+rVV10 first steps from several poses in the DFT code, 4 runs (149 atoms): 245 to 480 s each on 8 vCPUs (AMD EPYC, Intel Xeon).", "r²SCAN+rVV10 relaxation, 5 runs (149 atoms): 46 to 180 s each on 8 vCPUs (AMD EPYC, Intel Xeon).", "relaxations with a learned potential, and not DFT (149 atoms): 19 s on one shared H100.", "r²SCAN+rVV10 forces at displaced structures, for vibrations, in the DFT code (149 atoms): 1,257 s on 8 vCPUs (AMD EPYC).", "r²SCAN+rVV10 single point, 4 runs (149 atoms): 189 to 797 s each on 8 vCPUs (AMD EPYC, Intel Xeon).", "rev-vdW-DF2 and RPBE single points, 2 runs (149 atoms): 46 to 119 s each on 8 vCPUs (AMD EPYC, Intel Xeon).", "HSE06 single point, 2 runs (149 atoms): 506 to 1,097 s each on 8 vCPUs (AMD EPYC, Intel Xeon).", "run in the DFT code that needed more memory, 2 runs: 655 to 1,364 s each on 8 vCPUs (AMD EPYC, Intel Xeon).", "ωB97M-V single point, 2 runs (149 atoms): 827 to 2,909 s each on 16 vCPUs (AMD EPYC, Intel Xeon)."]}